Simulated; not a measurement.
{"formula": "YCoZn4", "space_group": "Pmma", "property": "altermagnetism and spin splitting", "method": {"name": "r²SCAN", "program": "dft", "known_error": "Its classing of a given order agreed with a second analysis for all 137 antiferromagnets in our tests, so it is as sure as the calculated order and structure."}, "notes": ["The remaining notes are on the crystal's structure and ground state.", "r²SCAN puts the magnetic metals Cr, Fe and Co too low in energy beside many of their compounds, so one that has been made can seem unstable, most of all where that element is among its competing phases."], "caution": "The crystal's structure or ground state is in some doubt; see the notes after the results.", "values": {"is_altermagnet": false, "largest_spin_moment_within_a_sphere_μB": 0.89}, "structure": {"cell": {"a": 7.382, "b": 3.937, "c": 6.697}, "sites": [["Y", "2e", 0.25, 0, 0.3895], ["Co", "2e", 0.25, 0, 0.7859], ["Zn", "2a", 0, 0, 0], ["Zn", "2f", 0.25, 0.5, 0.0404], ["Zn", "4j", 0.063, 0.5, 0.6963]], "relaxed_in": "r²SCAN", "starting_structure": "a calculated one from the Alexandria database"}, "ground_state": {"method": "r²SCAN", "program": "dft", "energy_above_hull_meV_per_atom": 100, "magnetic_order": "antiferromagnetic"}, "notes_on_the_results": {"notes": ["In the calculated order, spins are opposed in all of the Co–Co pairs at 3.94 Å and in half at 4.67 Å. The real crystal's pattern can be another.", "It isn't an altermagnet, since a translation takes one spin's atoms to the other's, which makes the two spins' bands the same at every k-point. None of the orders that were searched is one.", "The remaining notes are on the crystal's structure and ground state.", "Only some starts reach its moments, and DFT often gives such a metal moments that the real one lacks, so this one's may not be real."]}}